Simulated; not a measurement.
{"formula": "IrPt2Au", "space_group": "R-3m", "property": "Mössbauer parameters", "of": {"nucleus": "193Ir"}, "method": {"name": "r²SCAN", "program": "dft", "known_error": "These runs use's own PAW data, which differ from the ground state's."}, "notes": ["Spin–orbit coupling is left out, which can move the gradients at and beside Ir, Pt and Au. In our tests it moved some heavy elements' by next to nothing, and Bi's in Bi₂Se₃ by over half."], "structure": {"cell": {"a": 2.793, "c": 27.58}, "sites": [["Ir", "3a", 0, 0, 0], ["Pt", "6c", 0, 0, 0.2539], ["Au", "3b", 0, 0, 0.5]], "relaxed_in": "r²SCAN", "starting_structure": "a calculated one from the Alexandria database"}, "values": {"sites": {"Ir": {"isomer_shift_mm_per_s": -0.44, "quadrupole_splitting_mm_per_s": 0.25, "Vzz_1e21_V_per_m2": 1.65, "asymmetry": 0, "Vzz_axis": "along c"}}}, "ground_state": {"method": "r²SCAN", "program": "dft", "energy_above_hull_meV_per_atom": 84, "magnetic_order": "none"}, "notes_on_the_results": {"notes": ["The parameters are for atoms at rest. Velocities are for the γ ray of 73 keV. The splitting has the sign of eQVzz, for the ground level's tabulated quadrupole moment Q of +751 mb (Stone, IAEA, INDC(NDS)-0833, 2021).", "By Löwdin's projections in the DFT code, Ir's d orbitals hold 7.87 electrons, and dxy + dx²−y² − (dxz + dyz)/2 − dz² is +0.05, with z along the axis of Vzz. These counts move charge from anions to cations, so they compare only between sites with like neighbours, and to about 0.03 electron. A positive imbalance makes Vzz more positive, but uneven p orbitals, which aren't counted, often outweigh it.", "The isomer shift is against Ir metal, from the density at the nucleus by a straight line that is fitted to the measured shifts of 7 sites. So few sites make the known error itself unsure, and five of them are complex ions, which we calculated in salts of our own choice."]}, "run_times": {"this_property": ["r²SCAN single point with electric field gradients (4 atoms, 16,000 k-points): 62 s on 4 vCPUs (Intel Xeon).", "r²SCAN single point with electric field gradients on a coarser k-mesh as a check (4 atoms, 6,912 k-points): 71 s on 4 vCPUs (Intel Xeon).", "r²SCAN single point (4 atoms, 3,456 k-points): 18 s on 4 vCPUs (AMD EPYC).", "Together these used 10 vCPU-minutes."]}}